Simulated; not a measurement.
{"formula": "Cs2HPO4·2H2O", "space_group": "P2_1/c", "property": "Bader charges", "method": {"name": "r²SCAN, with Bader's analysis of the density", "program": "our DFT code", "known_error": "In our tests on over 100 crystals, our DFT code's and VASP's mean charges of an element differed by 0.01 e in the median, and by about 0.3 e at most, in perchlorates, where our DFT code's match a calculation with all the electrons."}, "notes": ["Sites are numbered by element in the order of the structure's list, and are given only where an element's atoms differ by 0.05 e or more.", "A Bader charge is not an oxidation state: in a salt it's usually smaller, and in an alloy it also counts how the atoms share the space.", "Our own script averages the atoms' charges, and gives any maximum of the density on a bond between two like atoms of a non-metal or metalloid to those atoms.", "The remaining notes are on the crystal's structure and ground state.", "The gap in r²SCAN is typically 20 to 30% too narrow, by our tests."], "structure": {"cell": {"a": 7.55, "b": 14.189, "c": 8.009, "beta": 117.29}, "sites": [["Cs", "4e", 0.241, 0.2318, 0.2452], ["Cs", "4e", 0.2488, 0.5813, 0.7546], ["H", "4e", 0.138, 0.0789, 0.4554], ["H", "4e", 0.1935, 0.0213, 0.8795], ["H", "4e", 0.2728, 0.7352, 0.4812], ["H", "4e", 0.3105, 0.0241, 0.6228], ["H", "4e", 0.3638, 0.0764, 0.049], ["P", "4e", 0.2472, 0.6439, 0.2396], ["O", "4e", 0.0871, 0.5842, 0.2557], ["O", "4e", 0.1557, 0.7143, 0.0769], ["O", "4e", 0.2228, 0.0792, 0.9554], ["O", "4e", 0.2792, 0.0828, 0.5493], ["O", "4e", 0.3596, 0.7041, 0.4314], ["O", "4e", 0.4129, 0.5849, 0.2329]], "relaxed_in": "r²SCAN", "starting_structure": "a measured one from the Crystallography Open Database"}, "values": {"mean_charges_e": {"Cs": 0.91, "H": 0.63, "P": 3.85, "O": -1.47}, "charges_of_unlike_sites_e": {"O1": -1.57, "O2": -1.57, "O3": -1.3, "O4": -1.3, "O5": -1.49, "O6": -1.57}, "mean_basin_volumes_Å3": {"Cs": 35.1, "H": 1.7, "P": 3.0, "O": 18.1}}, "ground_state": {"method": "r²SCAN", "program": "our DFT code", "energy_above_hull_meV_per_atom": 0, "magnetic_order": "none"}, "run_times": {"this_property": ["Our DFT code, r²SCAN single point with Bader charges (56 atoms, 60 k-points): 45 s on 16 vCPUs (AMD EPYC)."]}}